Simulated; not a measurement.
{"defect": "B in place of C", "place": "1.3 Å into the 4H-SiC from interface 1, the Si face, (0001), of 4H-SiC under SiO₂", "stack": "SiO₂ on the polar faces of 4H-SiC", "series": ["an impurity on one C site of 4H-SiC (at atom C162) in a stack of SiO₂ on the polar faces of 4H-SiC, by its element"], "model": "The clean cell has 282 atoms and is 11.1 × 11.1 Å in the plane. It repeats 15 Å of 4H-SiC and 11 Å of amorphous SiO₂, with no vacuum. In the plane the 4H-SiC has r²SCAN's lattice constant (a = 3.078 Å). The film is one small, fully bonded network of about 2.2 g/cm³, which stands in for the glass. Interface 1 has 11 Si–O bonds to the film, with one C adatom on three Si. Interface 2 has eight C–Si and three C–O bonds to the film. The cell is one of 48 networks that were annealed by switching bonds under a model of springs, with eight H atoms on chosen sorts of site. The learned potential PET-MAD relaxed the lowest, and r²SCAN chose among eight for a low energy, a clean gap, a small field in the channel and a usual density. The cell was aged until 47 anneals and pushes with PET-MAD proposed nothing that r²SCAN put 0.01 eV lower. r²SCAN then relaxed its atoms and its period. A real interface has many local structures, and this is only one.", "method": "Plane-wave PAW DFT in our DFT code, with waves that fade out about a cutoff of 510 eV and end at 561, the one k-point (¼, ¼, ¼) and 0.01 eV of Gaussian smearing. The meta-GGA r²SCAN and the screened hybrid HSE06 each relaxed all the atoms, at a fixed lattice. The learned potential PET-MAD, which knows no charge, relaxed 54 starts near this site and proposed 10 forms. Rough neutral single points, and then the relaxed states' orbitals, suggested which charges could be stable with the Fermi level between about -1.6 and 4.7 eV on HSE06's scale below. No charge past ±4 was tried, nor past ±2 in a cell that differs from the clean one only by an O atom or an added H. r²SCAN relaxed the likeliest forms, and some that were built by rule, with the charge +3, +2, +1, 0 or −1. In each charge that it held, it also relaxed any new form among the lowest two that another learned potential found from those forms and 32 or more distortions. That search had two rounds, whose starts and forms are counted together, repeats included. The second had more and other distortions, and handed up to twice as many forms to r²SCAN. HSE06 relaxed the lowest of them and further starts, with the charge +1, 0 or −1. Each charge's lowest state was then solved again, in every functional, with a free spin and a search for lower electronic states. A charge counts only if it stays at the defect. Its periodic images are removed by this study's own solution of Komsa and Pasquarello's model, with a Gaussian charge and a fitted dipole between layers of calculated permittivity, lined up at the far atoms. As a check, HSE06 relaxed each state again in a cell of twice the area, without that search. A layer's band edges are calculated apart, in the same functional on a k-mesh, and lined up by the potential at its inner atoms. They are the bulk material's, and lack a thin layer's confinement, though a monolayer's are those of the lone sheet. A crystal's have r²SCAN's shift from spin–orbit coupling, which nothing else has, and a glass's lie in the tails of its bands. No energy has vibrations or temperature.", "known_errors": "Against 10 measured levels of dangling bonds at Si and SiC under SiO₂, HSE06 was 0.58 eV off on average (28% of the gap). That failed our check, as it did no better between like cases than predicting no change. On Si its +1/0 levels were on average 0.31 eV too low (28%), and its 0/−1 levels 0.13 eV too high (12%). On SiC those of a C adatom over a second-layer C, which may not be the measured centre, were 2.01 eV too high (62%). On the hollow site, which was tried afterwards, its +1/0 level was 0.43 eV too low (13%), and its 0/−1 level 0.92 eV too high (28%). Against 46 measured levels of main-group defects in bulk crystals, placed in the middle of such stacks' channels, HSE06 gave a value for 43, and was 0.13 eV off on average (7% of the gap). That missed our marks, but beat predicting no change between like cases. Against 24 measured levels of transition metals placed likewise, HSE06 was 0.18 eV off on average (13% of the gap). That passed our check. Against 9 measured levels in insulators, which are less surely assigned, HSE06 gave a value for 7, and was 0.54 eV off on average (8% of the insulator's calculated gap), mostly too low. That missed our marks, but beat predicting no change between like cases. Against 36 measured valence offsets at insulators, HSE06 was 0.73 eV off on average (36% of their size), mostly too low. That missed our marks, but beat predicting no change between like cases. HSE06's isotropic hyperfine couplings were a median of 22% from 9 measured ones. That missed our marks, but beat predicting no change between like cases. This stack's HSE06 barrier for holes from 4H-SiC into amorphous SiO₂, at its (0001) face, is 0.64 eV (23%) under the median of 4 laboratories' measurements, which span 1.1 eV. This stack's HSE06 barrier for electrons from the valence edge of 4H-SiC into amorphous SiO₂, at its (0001) face, is 0.72 eV (12%) under one laboratory's measurement. A 4×4 k-mesh moved r²SCAN's formation energies of seven defects by up to 0.03 eV (about 1%) in a stack on Si that is 12 Å wide, and a Si vacancy's by 0.18 eV (about 5%) in one of 11 Å. The search for forms had one round unless the method says two, and it can miss a lower one, above all in a glass. After one round, a harder search put some charge over 0.1 eV lower in r²SCAN in 18 of 70 random defects, by 0.55 eV on average (19% of those formation energies) and up to 1.3. After two, a third round did so in 8 of 50 others, by 0.47 eV on average (23% of those formation energies) and up to 1.0. A state with fewer than two unpaired electrons had our DFT code's light search for lower electronic states, and its standard one lowered none of 180 such states. In 139 defects, VASP's r²SCAN levels on the same structures differed by 0.02 eV on average (0.8% of the first layer's HSE06 gap).", "notes": ["In HSE06 these atoms have left their sites in the clean stack, by up to 2.5 Å: in charge +1, B283 and Si169. The energies and levels of such a charge include that rearrangement.", "At a level outside the gap of 4H-SiC, one of the two charges would in time give its carrier to those bands. It stays at the defect here, since this thin cell's gap is wider or its own atoms hold it."], "conventions": "Edges, levels and orbitals count from each functional's own valence edge of 4H-SiC, where that layer comes nearest to the defect. A formation energy has the Fermi level there, and exchanges atoms with α-rhombohedral B and graphite. A solid element has its r²SCAN structure, a dense k-mesh, and no spin unless it's Cr, Mn, Fe, Co or Ni. Atoms keep their numbers in the clean stack. The near atoms' places count from the defect's centre, with z across the layers. Each is at its periodic image nearest that, so a bond may cross the cell's edge. An IAO charge is an atom's charge in our DFT code's intrinsic atomic orbitals. A distortion includes any shift of whole layers against each other, which so small a cell can exaggerate.", "the_site_in_the_clean_stack_in_HSE06": {"atoms": [{"atom": "C162", "bonds_angstrom": ["Si 1.882", "Si 1.891", "Si 1.922", "Si 1.931"], "bond_angles_degrees": [106.9, 107.0, 109.6, 110.1, 110.4, 112.5], "iao_charge": -1.08}]}, "band_edges_eV": {"HSE06": {"4H-SiC": {"valence": 0.0, "conduction": 3.13}, "amorphous SiO₂": {"valence": -2.17, "conduction": 5.31}}, "HISS": {"4H-SiC": {"valence": 0.0, "conduction": 3.67}, "amorphous SiO₂": {"valence": -2.54, "conduction": 6.0}}, "TASK": {"4H-SiC": {"valence": 0.0, "conduction": 2.96}, "amorphous SiO₂": {"valence": -2.01, "conduction": 6.49}}, "r²SCAN": {"4H-SiC": {"valence": 0.0, "conduction": 2.6}, "amorphous SiO₂": {"valence": -1.75, "conduction": 4.61}}, "G₀W₀ from HSE06, in the bulk crystal, on HSE06's scale, with no like correction to the defect's levels": {"known_error": "G₀W₀'s edges aren't shown to be better than the hybrids'. It has no vertex terms or vibrations, its gap of Si is 1.41 eV, or 26% over the 1.12 measured at room temperature, and a start from r²SCAN made seven crystals' gaps 6 to 15% narrower.", "4H-SiC": {"valence": -0.68, "conduction": 3.01}}}, "lowest held charges as the Fermi level rises through the gap of 4H-SiC": {"HSE06": ["0", "−1"], "HISS": ["0", "−1"], "TASK": ["0", "−1"], "r²SCAN": ["0", "−1"]}, "charge_transition_levels": [{"charges": "+1/0", "eV": {"HSE06": -0.84, "HISS": -0.67, "TASK": -1.73, "r²SCAN": -1.42}, "against 4H-SiC": {"under the valence edge": ["HSE06", "HISS", "TASK", "r²SCAN"]}, "in_HSE06": {"both_charges_can_be_the_lowest": true, "mass_weighted_distortion_angstrom_root_u": 14.3, "note": "The two charges differ in their bonds, so the distortion and any relaxation energy include that rebonding, which may have a barrier.", "from the edges of 4H-SiC, eV": {"over_valence": -0.84, "under_conduction": 3.98}, "from the edges of amorphous SiO₂, eV": {"over_valence": 1.32, "under_conduction": 6.15}, "at the fixed atoms of charge +1": {"vertical_level_eV": 2.32, "relaxation_energy_eV": 3.16}, "eV in a cell of twice the area": -0.83}}, {"charges": "0/−1", "eV": {"HSE06": 0.67, "HISS": 0.91, "TASK": 0.45, "r²SCAN": 0.42}, "against 4H-SiC": {"in the gap": ["HSE06", "HISS", "TASK", "r²SCAN"]}, "in_HSE06": {"both_charges_can_be_the_lowest": true, "mass_weighted_distortion_angstrom_root_u": 1.2, "from the edges of 4H-SiC, eV": {"over_valence": 0.67, "under_conduction": 2.47}, "from the edges of amorphous SiO₂, eV": {"over_valence": 2.83, "under_conduction": 4.64}, "at the fixed atoms of charge 0": {"vertical_level_eV": 1.21, "relaxation_energy_eV": 0.54}, "at the fixed atoms of charge −1": {"vertical_level_eV": 0.24, "relaxation_energy_eV": 0.43}, "eV in a cell of twice the area": 0.67}}], "U = E(q+1) + E(q−1) − 2E(q), in eV, by q": {"0": {"HSE06": 1.51, "HISS": 1.58, "TASK": 2.18, "r²SCAN": 1.84}}, "charge_states": [{"charge": "+1", "formation_energy_eV": {"HSE06": 3.32, "HISS": 3.32, "r²SCAN": 3.79}, "in_HSE06": {"net_spin_moment_mu_B": 0, "atoms": [{"atom": "B283", "bonds_angstrom": {"O253": 1.503, "C157": 1.588, "C164": 1.6}, "bond_angles_degrees": [113.4, 114.6, 131.9], "iao_charge": 0.27}, {"atom": "C157", "bonds_angstrom": {"B283": 1.588, "Si170": 1.906, "Si175": 1.948, "Si142": 1.959}, "bond_angles_degrees": [103.7, 104.6, 105.8, 106.8, 111.2, 123.0], "iao_charge": -0.86, "iao_charge_in_the_clean_stack": -1.06}, {"atom": "Si169", "bonds_angstrom": {"O253": 1.881, "Si167": 2.204, "Si174": 2.224, "Si147": 2.487}, "bond_angles_degrees": [94.8, 98.2, 105.8, 110.5, 114.6, 132.4], "iao_charge": 0.24, "iao_charge_in_the_clean_stack": 1.29}, {"atom": "C164", "bonds_angstrom": {"B283": 1.6, "Si180": 1.906, "Si149": 1.912, "Si177": 1.964}, "bond_angles_degrees": [97.1, 105.4, 106.7, 107.0, 113.8, 124.8], "iao_charge": -0.89, "iao_charge_in_the_clean_stack": -1.1}], "new_bonds_angstrom": {"Si147–Si169": 2.49, "C157–B283": 1.59, "C164–B283": 1.6, "Si167–Si169": 2.2, "Si169–Si174": 2.22, "O253–B283": 1.5}, "broken_bonds_angstrom": {"C157–Si169": 3.07, "C164–Si169": 2.97}, "largest_move_of_a_host_atom_angstrom": {"within 5 Å": 1.66, "beyond": 0.35}, "localised_orbitals": [{"eV": 2.09, "spin": "both", "filling": 0.0, "share_on_the_near_atoms": 0.74, "largest_shares": {"Si169": 0.19, "B283": 0.18, "Si147": 0.1, "O253": 0.08}}], "included_correction_for_periodic_images_eV": 0.11, "near_atoms_angstrom": {"Si169": [0.18, 0.11, 0.52], "Si147": [0.13, 0.14, -1.96], "Si174": [-0.47, -2.0, 0.83], "Si167": [-1.42, 1.61, 0.76], "O253": [1.51, 0.58, 1.77], "B283": [2.32, 0.8, 0.53], "C156": [-2.11, -2.12, -0.07], "C131": [-1.61, -0.35, -2.53], "C164": [3.03, -0.51, -0.05], "C161": [0.96, -2.93, 0.03], "C151": [-2.94, 0.92, -0.09], "C132": [1.37, -1.12, -2.56], "C125": [0.51, 1.88, -2.52], "C157": [2.28, 2.3, 0.0], "C154": [-0.83, 3.22, 0.07], "O238": [-1.73, 1.62, 2.37], "O241": [-0.77, -2.35, 2.38], "Si177": [2.68, -2.34, 0.57], "Si149": [3.08, -0.59, -1.96], "Si170": [0.97, 3.56, 0.58], "Si142": [2.24, 2.36, -1.96], "Si180": [4.8, -0.1, 0.53], "Si175": [3.99, 3.11, 0.46]}}, "change of HSE06's formation energy in a cell of twice the area, eV": -0.02}, {"charge": "0", "formation_energy_eV": {"HSE06": 2.48, "HISS": 2.65, "r²SCAN": 2.36}, "in_HSE06": {"net_spin_moment_mu_B": 1, "atoms": [{"atom": "B283", "bonds_angstrom": {"Si174": 1.963, "Si147": 1.977, "Si167": 1.987, "Si169": 2.007}, "bond_angles_degrees": [103.7, 105.6, 107.7, 112.0, 112.1, 115.1], "iao_charge": -1.01}], "new_bonds_angstrom": {"Si147–B283": 1.98, "Si167–B283": 1.99, "Si169–B283": 2.01, "Si174–B283": 1.96}, "largest_move_of_a_host_atom_angstrom": {"within 5 Å": 0.15, "beyond": 0.1}, "hirshfeld_spins": {"B283": 0.26, "Si169": 0.12, "Si167": 0.11, "C164": 0.08}, "hyperfine_couplings_MHz": [{"atom": "Si169", "isotope": "Si-29", "isotropic": -55.9, "principal_values": [-96.7, -36.7, -34.4]}, {"atom": "Si167", "isotope": "Si-29", "isotropic": -38.9, "principal_values": [-76.3, -21.4, -19.2]}, {"atom": "B283", "isotope": "B-11", "isotropic": 6.3, "principal_values": [-19.4, -18.7, 57.1]}, {"atom": "C164", "isotope": "C-13", "isotropic": 28.2, "principal_values": [17.8, 17.9, 48.8]}], "localised_orbitals": [{"eV": 0.94, "spin": "down", "filling": 0.0, "share_on_the_near_atoms": 0.82, "largest_shares": {"B283": 0.29, "Si169": 0.1, "Si167": 0.09, "C151": 0.08}}], "included_correction_for_periodic_images_eV": 0.0, "near_atoms_angstrom": {"B283": [0.0, 0.0, 0.0], "Si174": [-0.48, -1.78, 0.67], "Si147": [0.03, 0.07, -1.98], "Si167": [-1.26, 1.4, 0.63], "Si169": [1.79, 0.67, 0.59], "O253": [1.72, 0.65, 2.2], "O238": [-1.52, 1.32, 2.25], "C161": [0.92, -2.9, 0.0], "C151": [-2.93, 0.85, -0.13], "C156": [-2.15, -2.16, -0.12], "C164": [3.01, -0.64, -0.09], "C131": [-1.68, -0.41, -2.63], "C132": [1.32, -1.15, -2.62], "O241": [-0.73, -2.1, 2.27], "C125": [0.46, 1.83, -2.57], "C154": [-0.83, 3.13, 0.05], "C157": [2.22, 2.38, -0.04]}}, "change of HSE06's formation energy in a cell of twice the area, eV": -0.01}, {"charge": "−1", "formation_energy_eV": {"HSE06": 3.15, "HISS": 3.56, "r²SCAN": 2.78}, "in_HSE06": {"net_spin_moment_mu_B": 0, "atoms": [{"atom": "B283", "bonds_angstrom": {"Si167": 1.915, "Si169": 1.918, "Si174": 1.948, "Si147": 1.957}, "bond_angles_degrees": [105.8, 106.0, 109.0, 110.4, 111.8, 113.3], "iao_charge": -1.21}], "new_bonds_angstrom": {"Si147–B283": 1.96, "Si167–B283": 1.91, "Si169–B283": 1.92, "Si174–B283": 1.95}, "largest_move_of_a_host_atom_angstrom": {"within 5 Å": 0.18, "beyond": 0.1}, "localised_orbitals": [{"eV": -0.09, "spin": "both", "filling": 1.0, "share_on_the_near_atoms": 0.59, "largest_shares": {"B283": 0.21, "Si147": 0.09, "C125": 0.06, "Si174": 0.05}}, {"eV": 0.32, "spin": "both", "filling": 1.0, "share_on_the_near_atoms": 0.75, "largest_shares": {"B283": 0.24, "Si169": 0.07, "Si174": 0.07, "C156": 0.06}}, {"eV": 0.52, "spin": "both", "filling": 1.0, "share_on_the_near_atoms": 0.7, "largest_shares": {"B283": 0.2, "Si167": 0.08, "C151": 0.07, "C164": 0.07}}], "included_correction_for_periodic_images_eV": 0.11, "near_atoms_angstrom": {"B283": [0.02, 0.05, 0.04], "Si174": [-0.45, -1.74, 0.65], "Si147": [0.02, 0.08, -1.92], "Si167": [-1.28, 1.35, 0.58], "Si169": [1.78, 0.6, 0.57], "O253": [1.81, 0.64, 2.2], "O238": [-1.55, 1.34, 2.22], "C156": [-2.14, -2.15, -0.11], "C161": [0.93, -2.9, 0.0], "C151": [-2.98, 0.86, -0.14], "C164": [3.06, -0.65, -0.09], "C132": [1.32, -1.15, -2.6], "C131": [-1.68, -0.4, -2.62], "O241": [-0.71, -2.1, 2.26], "C125": [0.45, 1.83, -2.56], "C157": [2.22, 2.36, -0.04], "C154": [-0.86, 3.12, 0.04]}}, "change of HSE06's formation energy in a cell of twice the area, eV": 0.0}], "to_add_to_HSE06's_formation_energies_eV": {"with C from 4H-SiC that is in equilibrium with the element Si": -0.55}, "charges_tried_and_not_held": {"r²SCAN": {"+3": "a hole lay in the stack's own filled states, wholly or in part", "+2": "a hole lay in the stack's own filled states, wholly or in part"}}, "agreement_of_the_functionals": {"formation_energies_of_one_sign": "3 of 3"}, "run_times": ["r²SCAN relaxation in our DFT code (282 atoms): 48 s on 16 vCPUs (AMD EPYC).", "search of the defect's forms with the learned potential PET-MAD, 2 runs (282 atoms): 301 to 583 s each on 16 vCPUs (AMD EPYC).", "r²SCAN single point with a search for lower states in our DFT code (282 atoms): 100 s on 16 vCPUs (AMD EPYC).", "r²SCAN rough single points on the proposed forms in our DFT code, 2 runs (282 atoms): 20 to 66 s each on 16 vCPUs (AMD EPYC).", "r²SCAN relaxation in our DFT code, 20 runs (282 atoms): 11 to 28 s each on one H100.", "relaxations with a learned potential, and not DFT, 6 runs (282 atoms): 6 to 19 s each on one shared H100.", "r²SCAN single point with a search for lower states in our DFT code, 7 runs (282 atoms): 11 to 31 s each on one H100.", "HSE06 relaxation in our DFT code (282 atoms): 221 s on 16 vCPUs (AMD EPYC).", "HSE06 single point with a search for lower states in our DFT code (282 atoms): 29 s on one H200.", "HSE06 relaxation in our DFT code, 6 runs (282 to 564 atoms): 14 to 88 s each on one H100.", "HSE06 single point with a search for lower states in our DFT code, 6 runs (282 atoms): 30 to 40 s each on one H100.", "HISS single point with a search for lower states in our DFT code, 3 runs (282 atoms): 45 to 56 s each on one H100.", "HISS single point with a search for lower states in our DFT code (282 atoms): 53 s on one H200.", "TASK single point with a search for lower states in our DFT code, 3 runs (282 atoms): 11 to 18 s each on one H100.", "TASK single point with a search for lower states in our DFT code (282 atoms): 84 s on 16 vCPUs (AMD EPYC).", "HSE06 relaxation in our DFT code (564 atoms): 32 s on one H200."]}